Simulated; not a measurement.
{"formula": "Mg3NiRu2Sn3", "space_group": "P-62m", "property": "relaxed structure and formation energy", "method": {"name": "r²SCAN", "program": "dft", "known_error": "On alloys and other crystals with few anions or none in our tests, it missed measured formation enthalpies by 0.05 eV per atom and volumes by 1.5% on average. Its competing phases and elements may have used any of our builds. Put on one zero, their energies agreed within 0.13 meV per atom in nine of ten, but about one magnetic run in fifty ended in another state."}, "notes": ["A learned potential took the relaxation's first steps, and DFT finished it. No distortion of lower symmetry was looked for, except any that an order of spins or orbitals brings, so the crystal may be unstable against one.", "The values with spin–orbit coupling rest on a further run, with no atom moved. All the others leave it out.", "The hull is built from a list of measured and predicted phases of these elements, in the same method. Most of those were relaxed by a learned potential and then loosely by DFT, which in a few left the potential's cell as it was.", "In our tests the cohesive energies of 22 transition metals missed by 0.4 eV per atom on average, and a compound carries its elements' errors in proportion.", "The states at the Fermi level are averaged over about 0.1 eV.", "Our list of phases has no other structure of this formula, so none was compared.", "r²SCAN puts grey tin, the reference for Sn, about 0.1 eV per atom too far below white tin, the metal (against the real difference in Mehl et al., arXiv:2010.07168). So a metal's formation energy can be about 0.1 eV too high for each Sn atom, as our fit to measured intermetallics also finds, with a wide scatter. That changes its energy above the hull only where elemental Sn is a competing phase."], "structure": {"cell": {"a": 7.36, "c": 3.286}, "sites": [["Mg", "3f", 0.265, 0, 0], ["Ni", "1b", 0, 0, 0.5], ["Ru", "2c", "1/3", "2/3", 0], ["Sn", "3g", 0.6225, 0, 0.5]], "relaxed_in": "r²SCAN", "before_relaxation": {"source": "a calculated one from the Alexandria database", "space_group": "P-62m", "cell": {"a": 7.425, "c": 3.325}, "sites": [["Mg", "3f", 0.2656, 0, 0], ["Ni", "1b", 0, 0, 0.5], ["Ru", "2c", "1/3", "2/3", 0], ["Sn", "3g", 0.6206, 0, 0.5]]}}, "values": {"formation_energy_eV_per_atom": -0.14, "energy_above_hull_meV_per_atom": 97, "cohesive_energy_eV_per_atom": 3.71, "band_gap_eV": 0.0, "states_at_fermi_level_per_eV_per_atom": 0.44, "unenhanced_sommerfeld_coefficient_mJ_per_K2_per_mol_of_atoms": 1.04, "density_g_per_cm3": 7.43, "volume_Å3_per_atom": 17.13, "magnetic_order": "none", "formation_energy_with_spin_orbit_eV_per_atom": -0.138, "band_gap_with_spin_orbit_eV": 0.0, "states_at_fermi_level_with_spin_orbit_per_eV_per_atom": 0.44, "dimensions_of_bonding": 3, "is_polar": false, "nearest_neighbours_Å": {"Mg–Ni": 2.55, "Mg–Ru": 2.74, "Ni–Sn": 2.78}, "neighbours": {"Mg": "2 Ni at 2.55 Å, 2 Ru at 2.74 Å, 6 Sn (4 at 2.97 and 2 at 3.10 Å) and 4 Mg (2 at 3.29 and 2 at 3.38 Å)", "Ni": "6 Mg at 2.55 Å and 3 Sn at 2.78 Å", "Ru": "3 Mg at 2.74 Å, 6 Sn at 2.83 Å and 2 Ru at 3.29 Å", "Sn": "1 Ni at 2.78 Å, 4 Ru at 2.83 Å, 6 Mg (4 at 2.97 and 2 at 3.10 Å) and 2 Sn at 3.29 Å"}, "shortest_distances_of_other_pairs_Å": {"Ni–Ni": 3.29}, "lowest_mixture_of_other_formulas": [{"formula": "MgRuSn", "space_group": "P4/nmm", "share_of_atoms": 0.455, "formation_energy_eV_per_atom": -0.215, "structure_is_from": "OQMD"}, {"formula": "Mg2Ni2RuSn2", "space_group": "Pmn2_1", "share_of_atoms": 0.389, "formation_energy_eV_per_atom": -0.264, "structure_is_from": "our own calculations"}, {"formula": "Mg2Sn", "space_group": "Fm-3m", "share_of_atoms": 0.106, "formation_energy_eV_per_atom": -0.26, "structure_is_from": "the Materials Project"}, {"formula": "Ru3Sn7", "space_group": "Im-3m", "share_of_atoms": 0.051, "formation_energy_eV_per_atom": -0.166, "structure_is_from": "the Materials Project"}], "energy_above_that_mixture_meV_per_atom": 97}, "notes_on_the_results": {"notes": ["The formation energy is relative to hcp Mg, ferromagnetic fcc Ni, hcp Ru and grey Sn.", "No lower state came from starting with parallel or opposed spins."]}, "run_times": {"relaxation_and_ground_state": ["The learned potential PET-OMat, first guess at the structure, which DFT may not use (9 atoms): 10 s on 4 vCPUs (AMD EPYC).", "r²SCAN single point, 11 runs: from 10 s (9 atoms, 275 k-points, light settings) to 55 s (18 atoms, 150 k-points, spin-polarised, light settings) on 4 vCPUs (Intel Xeon), summing to 4.4 min.", "r²SCAN single point (18 atoms, 198 k-points, spin-polarised, light settings): 27 s on 16 vCPUs (AMD EPYC).", "r²SCAN relaxation (9 atoms, 275 k-points, 5 steps): 21 s on 4 vCPUs (Intel Xeon).", "r²SCAN single point with band energies (9 atoms, 324 k-points, bands at 144 k-points): 8 s on 16 vCPUs (AMD EPYC).", "r²SCAN single point with density of states (9 atoms, 144 k-points, 1,152-point k-mesh for the density of states): 26 s on 4 vCPUs (Intel Xeon).", "r²SCAN+SOC single point with density of states (9 atoms, 144 k-points, 1,152-point k-mesh for the density of states): 22 s on 16 vCPUs (AMD EPYC).", "Together these used 37 vCPU-minutes."]}}